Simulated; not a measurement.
{"formula": "CsNaZrCl6", "space_group": "P-31c", "property": "Bader charges", "method": {"name": "r²SCAN+rVV10, with Bader's analysis of the density", "program": "our DFT code", "known_error": "In our tests on over 100 crystals, our DFT code's and VASP's mean charges of an element differed by 0.01 e in the median, and by about 0.3 e at most, in perchlorates, where our DFT code's match a calculation with all the electrons."}, "notes": ["A Bader charge is not an oxidation state: in a salt it's usually smaller, and in an alloy it also counts how the atoms share the space.", "Our own script averages the atoms' charges, and gives any maximum of the density on a bond between two like atoms of a non-metal or metalloid to those atoms.", "The remaining notes are on the crystal's structure and ground state.", "The gap of a halide in r²SCAN+rVV10 is typically 25 to 35% too narrow, by our tests."], "values": {"mean_charges_e": {"Cs": 0.9, "Na": 0.88, "Zr": 2.47, "Cl": -0.71}, "mean_basin_volumes_Å3": {"Cs": 39.1, "Na": 9.0, "Zr": 11.6, "Cl": 34.9}}, "structure": {"cell": {"a": 6.884, "c": 14.897}, "sites": [["Cs", "2b", 0, 0, 0], ["Na", "2c", "1/3", "2/3", 0.25], ["Zr", "2d", "2/3", "1/3", 0.25], ["Cl", "12i", 0.0301, 0.3864, 0.653]], "relaxed_in": "r²SCAN+rVV10", "starting_structure": "a calculated one from the Alexandria database"}, "ground_state": {"method": "r²SCAN+rVV10", "program": "our DFT code", "energy_above_hull_meV_per_atom": 49, "magnetic_order": "none"}, "notes_on_the_results": {"notes": ["The basins leave out 12% of the cell, where the density is under 0.001 electrons per bohr³."]}, "run_times": {"this_property": ["Our DFT code, r²SCAN+rVV10 single point with Bader charges (18 atoms, 75 k-points): 13 s on 16 vCPUs (AMD EPYC)."]}}